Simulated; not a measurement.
{"step": "AlH2(acac)* → AlH2* + acac*", "abbreviations": {"acac": "acetylacetonate, C5H7O2"}, "face": "NiAl(110)", "about": "Part of a network of reactions for the thermal atomic layer deposition of NiAl on itself. The slab was cut from the crystal at rev-vdW-DF2's lattice (a = 2.881 Å), and is 6.2 Å thick, with its lowest 50% of atoms held and Al and Ni outermost. In rev-vdW-DF2 it had the lowest surface energy of 8 endings of 5 low-index faces that aren't polar, each in its smallest cell, at chemical potentials midway between those of the film's equilibria with its two neighbouring solids. In rev-vdW-DF2's tests of this slab with Cl, CO and an adatom, a finer k-mesh than the energies' moved an energy of adsorption by up to 0.02 eV (1.2%), a wider cell (where the site was the same) by 0.01 eV (1.1%), and more held layers by 0.04 eV (2.9%), where the percentages are of those energies' mean size.", "method": "Plane-wave PAW DFT in our DFT code. rev-vdW-DF2 made the structures and vibrations, from starts that learned potentials proposed, and r²SCAN+rVV10, optB88-vdW and RPBE are single points on those structures. optB88-vdW is close kin to rev-vdW-DF2, so their agreement shows little, and RPBE has no dispersion, so it binds large fragments too weakly. A star marks what is adsorbed. Each fragment is alone in its cell on a clean face, where a film that grows is crowded and rough. Energies are electronic, with no zero-point energy unless they say so. The slab is Al32Ni32, with its lowest 32 atoms held, in a cell of 0.94 nm² by 25 Å, with a dipole correction. Its k-mesh is 2×2 shifted for structures and 3×3 for energies, which are extrapolated from a Gaussian smearing of 0.2 eV. Each energy had a search for lower electronic states. rev-vdW-DF2's also tested for a magnet, and the other methods have spin only where it found one. Wavenumbers are with the slab held still, so by the reduced mass the stretch of a bond to one of its atoms is too low, by up to about half where that atom is much the lighter. Reactants and products are each at their lowest found, and apart, from runs that aren't among those timed here. Free molecules and solids were relaxed in rev-vdW-DF2 too, in cells and meshes of their own, and each method has one cutoff for them and the slab. Atoms count as bonded within 1.22 times the sum of their covalent radii plus 0.1 Å, and hollows of different stacking aren't told apart.", "search": "The learned potential PET-MAD began 64 scans, and refined the lowest. Another learned potential climbed from 32 copies of the lowest tops. DFT tried 2 of the lowest paths, and a lower one may exist. Moves between sites and conformers are taken to be faster than the step. One calculator jumped between all these structures, which is the likely cause of any warning on its trajectory's energy.", "known_errors": ["Against 15 barriers of small molecules on Ru, Rh, Ir and NiAl, derived from measurements (three are those of functionals that match molecular beams, one of them RPBE), the mean absolute error was 0.41 eV (46% of the mean size) in rev-vdW-DF2, 0.50 (55%) in r²SCAN+rVV10, 0.35 (39%) in optB88-vdW and 0.16 (18%) in RPBE. On average rev-vdW-DF2 put the 7 from the gas 0.56 eV (77%) too low, the 5 splittings on the surface 0.29 eV (31%) too low and the 3 recombinations 0.28 eV (22%) too high. In rev-vdW-DF2, 29 differences between them of over 0.2 eV (0.87 on average) were 58% off, and 86% had the right sign. So rev-vdW-DF2 missed our pass mark (0.2 eV and 25%, with differences under 50% off and 85% right in sign). RPBE met it. Trends between faces are barely tested. No measured case had a halogen, a precursor or a large ligand, or was on Mo or a silicide.", "In all 26 whole reactions that were checked against tabulated enthalpies (of metal halides, carbonyls and RuO₄), all four methods put the way from the gaseous precursor to the film too far uphill, by a mean 1.6 to 1.9 eV a molecule (47% to 57% of the mean size). Their spread doesn't show this error, and how it's shared among the steps is unknown.", "A random 162 steps were searched again on PET-MAD alone, about three times as hard and from another seed. In rev-vdW-DF2 its top was over 0.1 eV lower (about 14% of a typical barrier) in 24, and that much higher in 11. Only 10 of the lower ones were converged saddles that lead to the products, and those were at most 0.5 eV lower.", "As a test of the program alone, VASP made r²SCAN+rVV10 single points on the same structures for 1099 steps of smaller fragments without spin. Its barriers differed from our DFT code's by a mean 0.004 eV (0.6% of their mean size), and by at most 0.03."], "outcome": "The top is a saddle that was converged on DFT's forces, with a negative curvature along its mode. DFT relaxations from its two sides gave the structures before and after it. Those could stop at 0.05 eV/Å, so either may be a shelf and no true minimum.", "top_above_the_reactants_eV": {"rev-vdW-DF2": 1.41, "r²SCAN+rVV10": 1.69, "optB88-vdW": 1.25, "RPBE": 1.83, "range": "0.58 eV, 38% of their mean size (0.44 eV without RPBE)"}, "top_above_the_free_molecule_eV": {"rev-vdW-DF2": -0.53, "r²SCAN+rVV10": -0.7, "optB88-vdW": -0.6, "RPBE": 0.79, "range": "1.49 eV, 227% of their mean size (0.17 eV without RPBE)", "signs": "differ, but only by RPBE's"}, "reaction_energy_eV": {"rev-vdW-DF2": 1.09, "r²SCAN+rVV10": 1.26, "optB88-vdW": 0.98, "RPBE": 1.32, "range": "0.34 eV, 29% of their mean size (0.28 eV without RPBE)", "signs": "agree"}, "rates": {"about": "By transition-state theory, at kT/h over the highest in free energy of the top and the two sides, with no tunnelling, diffusion or count of equivalent paths. Where two fragments meet, a constant is per site, and is to be multiplied by both coverages. The adsorbate's atoms vibrate harmonically on a rigid slab, with imaginary modes and those under 50 cm⁻¹ raised to that, which understates the entropy of what is loosely bound.", "°C": [200, 300, 400], "forward": {"rev-vdW-DF2_zero_point_change_to_the_top_eV": -0.06, "rev-vdW-DF2_prefactor_over_the_top_at_300_°C_per_s": "5.6e+12", "log10_rate_constant_per_s": {"rev-vdW-DF2": [-1.7, 0.8, 2.6], "r²SCAN+rVV10": [-4.7, -1.6, 0.5], "optB88-vdW": [0.0, 2.3, 3.9], "RPBE": [-6.2, -2.9, -0.5], "range": [6.2, 5.2, 4.4], "range_without_RPBE": [4.7, 3.9, 3.4]}}, "backward": {"rev-vdW-DF2_zero_point_change_to_the_top_eV": 0.0, "rev-vdW-DF2_prefactor_over_the_top_at_300_°C_per_s": "1.5e+12", "log10_rate_constant_per_s": {"rev-vdW-DF2": [8.7, 9.3, 9.7], "r²SCAN+rVV10": [7.6, 8.4, 9.0], "optB88-vdW": [9.4, 9.9, 10.2], "RPBE": [6.8, 7.7, 8.4], "range": [2.6, 2.2, 1.8], "range_without_RPBE": [1.8, 1.5, 1.2]}}, "from_the_gas": {"about": "Of an ideal gas that is trapped at every collision, and then either leaves or takes this step, on 15 sites a nm².", "collisions_per_site_and_s_at_10_Pa": [7100.0, 6500.0, 6000.0], "log10_chance_per_collision": {"rev-vdW-DF2": [-0.2, -0.7, -1.2], "r²SCAN+rVV10": [0.0, 0.0, -0.2], "optB88-vdW": [0.0, -0.3, -0.7], "RPBE": [-13.7, -12.1, -11.0], "range": [13.7, 12.1, 10.8], "range_without_RPBE": [0.2, 0.7, 1.0]}}}, "in_rev-vdW-DF2": {"apart": {"AlH2(acac)*": "Al to 2 Al and 2 Ni; H to 1 Ni (×2)", "AlH2*": "Al to 2 Al and 2 Ni; H to 1 Ni", "acac*": "O to 1 Al (×2)"}, "along_the_path": {"before": {"eV_against_the_top_on_the_structures_mesh": -0.5, "parting_Al1–O7_Å": 1.86, "bonded": "Al to 1 Al and 1 Ni; O to 1 Al; H to 1 Al"}, "top": {"eV_against_the_top_on_the_structures_mesh": 0.0, "parting_Al1–O7_Å": 2.64, "bonded": "Al to 2 Al and 2 Ni; O to 1 Al (×2); H to 1 Al"}, "after": {"eV_against_the_top_on_the_structures_mesh": -0.04, "parting_Al1–O7_Å": 3.39, "bonded": "Al to 2 Al and 2 Ni; O to 1 Al (×2); H to 1 Al"}}, "at_the_top": {"bonds_to_the_slab_Å": {"Al1–Ni(s)": [2.36, 2.6], "Al1–Al(s)": [2.62, 3.0], "O7–Al(s)": [1.91], "O15–Al(s)": [1.86], "H16–Al(s)": [1.79]}, "own_bonds_Å": {"C2–C6": 1.5, "C6–O7": 1.3, "C6–C8": 1.4, "C8–C10": 1.41, "C10–C11": 1.5, "C10–O15": 1.28, "Al1–H16": 1.74, "Al1–H17": 1.59}, "bader_charge_e": -0.7, "bader_charges_e": {"Al1": 1.83, "C2": 0.01, "C6": 0.72, "O7": -1.34, "C8": -0.03, "C10": 0.77, "C11": 0.01, "O15": -1.34}, "work_function_eV": {"clean": 4.89, "with_it": 3.77}, "d_band_centre_of_the_bonded_atoms_when_clean_eV": -1.53, "largest_move_of_a_slab_atom_Å": 0.22, "wavenumbers_cm-1": "101i 45 56 72 91 102 118 136 163 177 184 194 273 297 355 427 450 467 480 523 574 618 624 798 927 933 995 1003 1010 1013 1173 1184 1248 1272 1328 1339 1346 1405 1408 1416 1425 1494 1520 1852 2906 2915 2978 2984 3047 3049 3109", "structure_Å": "Al1 0.00 0.00 1.80; C2 -3.94 -1.63 3.65; H3 -4.73 -1.84 2.91; H4 -4.15 -2.18 4.58; H5 -3.98 -0.54 3.84; C6 -2.62 -1.98 3.06; O7 -2.28 -1.33 1.98; C8 -1.81 -2.97 3.63; H9 -2.17 -3.41 4.56; C10 -0.65 -3.53 3.07; C11 0.03 -4.70 3.72; H12 1.09 -4.46 3.89; H13 -0.45 -5.00 4.66; H14 0.02 -5.55 3.01; O15 -0.13 -3.11 1.97; H16 -1.27 1.19 1.83; H17 0.39 -0.27 3.32; Al(s) -1.38 1.37 0.05; Al(s) 2.11 -1.11 -0.02; Ni(s) 1.20 1.22 -0.16; Ni(s) -0.33 -0.99 -0.32; Al(s) -2.90 -1.11 0.19; Al(s) 0.35 -3.41 0.19"}}, "notes": ["No barrier was sought between the gas and its adsorbed state."], "run_times": ["a search for a fragment's poses with the learned potential PET-MAD (81 atoms): 1,292 s on 16 vCPUs (AMD EPYC).", "a search for a step's saddles with the learned potential PET-MAD (81 atoms): 4,281 s on 16 vCPUs (AMD EPYC).", "rev-vdW-DF2 search for a saddle and its ends in our DFT code, with the learned potential PET-MAD choosing the steps, 2 runs (81 atoms): 432 to 522 s each on 16 vCPUs (AMD EPYC).", "rev-vdW-DF2 relaxation of a slab in our DFT code (64 atoms): 23 s on 16 vCPUs (AMD EPYC).", "rev-vdW-DF2 single point on a slab in our DFT code, with a search for lower electronic states, 3 runs (64 to 81 atoms): 12 to 265 s each on 16 vCPUs (AMD EPYC).", "r²SCAN+rVV10 single point on a slab in our DFT code, with a search for lower electronic states, 2 runs (64 to 81 atoms): 68 to 159 s each on 16 vCPUs (AMD EPYC).", "optB88-vdW single point on a slab in our DFT code, with a search for lower electronic states, 2 runs (64 to 81 atoms): 25 to 64 s each on 16 vCPUs (AMD EPYC).", "RPBE single point on a slab in our DFT code, with a search for lower electronic states, 2 runs (64 to 81 atoms): 17 to 44 s each on 16 vCPUs (AMD EPYC).", "searches for saddles and their ends with a learned potential, and not DFT (81 atoms): 31 s on one shared H100.", "rev-vdW-DF2 force constants of an adsorbate by finite differences in our DFT code, 3 runs (81 atoms): 404 to 630 s each on 16 vCPUs (AMD EPYC)."]}